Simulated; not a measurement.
{"formula": "Ru4Rh4Pt", "space_group": "I4/mmm", "property": "electric field gradients and quadrupole couplings", "method": {"name": "r²SCAN", "program": "dft", "known_error": "These runs use's own PAW data, which differ from the ground state's."}, "notes": ["The gradients are for atoms at rest. Vzz is the tensor's principal value of largest size. A coupling is the size of eQVzz/h, for the isotope's tabulated quadrupole moment Q (Stone, IAEA, INDC(NDS)-0833, 2021).", "Spin–orbit coupling is left out, which can move the gradients at and beside Pt. In our tests it moved some heavy elements' by next to nothing, and Bi's in Bi₂Se₃ by over half.", "We haven't compared a gradient at Pt with measurement, so the known error doesn't cover it."], "caution": "Some of these results are doubtful; see the notes after them.", "structure": {"cell": {"a": 8.086, "c": 3.798}, "sites": [["Ru", "8i", 0.342, 0, 0], ["Rh", "8h", 0.3299, 0.3299, 0], ["Pt", "2a", 0, 0, 0]], "relaxed_in": "r²SCAN", "starting_structure": "a calculated one from the Alexandria database"}, "values": {"sites": {"Ru": {"Vzz_1e21_V_per_m2": -0.35, "asymmetry": 0.3, "isotope": "101Ru", "quadrupole_coupling_size_MHz": 3.86, "highest_NQR_line_MHz": 1.14}, "Rh": {"Vzz_1e21_V_per_m2": 1.86, "asymmetry": 0.23}, "Pt": {"Vzz_1e21_V_per_m2": -1.53, "asymmetry": 0.0, "Vzz_axis": "along c"}}}, "ground_state": {"method": "r²SCAN", "program": "dft", "energy_above_hull_meV_per_atom": 9, "magnetic_order": "none"}, "notes_on_the_results": {"notes": ["By Löwdin's projections in the DFT code, Pt's d orbitals hold 8.85 electrons, and dxy + dx²−y² − (dxz + dyz)/2 − dz² is 0.00, with z along the axis of Vzz. These counts move charge from anions to cations, so they compare only between sites with like neighbours, and to about 0.03 electron. A positive imbalance makes Vzz more positive, but uneven p orbitals, which aren't counted, often outweigh it.", "The gradient at Pt is what is left of large parts that cancel.", "At Ru and Rh, a coarser mesh of k-points may change the gradient by up to a quarter, or by 0.04 × 10²¹ V/m² where it is small."]}, "run_times": {"this_property": ["r²SCAN single point with electric field gradients (9 atoms, 3,000 k-points): 85 s on 4 vCPUs (Intel Xeon).", "r²SCAN single point with electric field gradients on a coarser k-mesh as a check (9 atoms, 1,536 k-points): 59 s on 4 vCPUs (Intel Xeon).", "r²SCAN single point (9 atoms, 648 k-points): 24 s on 4 vCPUs (AMD EPYC).", "Together these used 11 vCPU-minutes."]}}